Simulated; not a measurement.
{"formula": "Eu3PbN", "space_group": "Pm-3m", "property": "electric field gradients and quadrupole couplings", "method": {"name": "r²SCAN+rVV10", "program": "dft", "known_error": "In our tests on 74 crystals, none a known magnet or with a U, 83 quadrupole couplings lay typically 10% from the measured ones, but small ones can be far off, and in four salts with nearly degenerate d orbitals Fe's Mössbauer splittings were mostly 1.6 to 3 times too large."}, "notes": ["The gradients are for atoms at rest. Vzz is the tensor's principal value of largest size. A coupling is the size of eQVzz/h, for the isotope's tabulated quadrupole moment Q (Stone, IAEA, INDC(NDS)-0833, 2021).", "Spin–orbit coupling is left out, which can move the gradients at and beside Eu and Pb. In our tests it moved some heavy elements' by next to nothing, and Bi's in Bi₂Se₃ by over half.", "We haven't compared a gradient at Eu with measurement, so the known error doesn't cover it.", "The gradients are those of the magnetic state, whose order, uneven filling of the orbitals or slight distortion can give a site a gradient or an asymmetry that the structure's symmetry forbids. Where it makes a site's atoms differ, the largest is given. An NQR line leaves out the hyperfine field of that order, which would split it.", "The remaining notes are on the crystal's structure and ground state.", "r²SCAN puts Eu's filled 4f levels too high, which narrows the gap of a compound of divalent Eu or closes it, and its volume can be 5% too small. It also binds trivalent Eu too weakly, by about 0.6 eV for each Eu atom beyond its usual error, in our test against measurement."], "caution": "The crystal's structure or ground state is in some doubt; see the notes after the results.", "values": {"sites": {"Eu": {"Vzz_1e21_V_per_m2": -28.4, "asymmetry": 0.0, "Vzz_axis": "along ⟨100⟩ (towards a neighbouring N)", "isotope": "151Eu", "quadrupole_coupling_size_MHz": 621, "highest_NQR_line_MHz": 186}, "Pb": {"Vzz_1e21_V_per_m2": 0.0}, "N": {"Vzz_1e21_V_per_m2": 0.0}}}, "structure": {"cell": {"a": 5.015}, "sites": [["Eu", "3c", 0, 0.5, 0.5], ["Pb", "1a", 0, 0, 0], ["N", "1b", 0.5, 0.5, 0.5]], "relaxed_in": "r²SCAN+rVV10", "starting_structure": "a calculated one, made by putting other elements into a structure from the Materials Project or the Crystallography Open Database and relaxing it with the learned potential PET-OMat"}, "ground_state": {"method": "r²SCAN+rVV10", "program": "dft", "energy_above_hull_meV_per_atom": 0, "magnetic_order": "ferromagnetic"}, "notes_on_the_results": {"notes": ["Among the atoms of Eu, Vzz lies along 3 different directions.", "The remaining notes are on the crystal's structure and ground state.", "Spin–orbit coupling takes the ground state's density of states at the Fermi level from 1.89 to 2.52 per eV per atom. So large a change may come from a sharp peak, and is then unreliable.", "r²SCAN+rVV10 can choose the wrong magnetic order in a metal."]}, "run_times": {"this_property": ["r²SCAN+rVV10 single point with electric field gradients (5 atoms, 3,456 k-points, spin-polarised): 55 s on 16 vCPUs (Intel Xeon).", "r²SCAN+rVV10 single point with electric field gradients (5 atoms, 1,458 k-points, spin-polarised): 91 s on 4 vCPUs (Intel Xeon).", "Together these used 21 vCPU-minutes."]}}